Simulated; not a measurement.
{"formula": "EuCu5In", "space_group": "R-3m", "property": "Mössbauer parameters", "of": {"nucleus": "151Eu"}, "method": {"name": "r²SCAN", "program": "dft", "known_error": "In our tests its isomer shifts missed 26 measured ones by 1.3 mm/s on average, of a range of 14."}, "notes": ["The parameters are for atoms at rest. Velocities are for the γ ray of 21.54 keV. The coupling is eQVzz, for the ground level's tabulated quadrupole moment Q of +903 mb (Stone, IAEA, INDC(NDS)-0833, 2021). A site's number counts its element's sites in the structure's order.", "The isomer shift is against EuF₃, from the density at the nucleus by a straight line that is fitted to the measured shifts of 26 sites. It spreads the shifts of Eu(II) about half as widely again as they are measured. For Eu(III) it has held only in oxides and a fluoride. Beside Cl and Br, r²SCAN left that ion partly divalent, and its shift 4 mm/s too low. We haven't compared this nucleus's calculated couplings with measured ones.", "Spin–orbit coupling is left out, which can move the gradients at and beside Eu and In. In our tests it moved some heavy elements' by next to nothing, and Bi's in Bi₂Se₃ by over half.", "The gradients are those of the magnetic state, whose order, uneven filling of the orbitals or slight distortion can give a site a gradient or an asymmetry that the structure's symmetry forbids.", "In a metal, Eu that is really trivalent or of intermediate valence can come out too nearly divalent, with a shift that is several mm/s too low.", "The remaining notes are on the crystal's structure and ground state.", "r²SCAN puts Eu's filled 4f levels too high, which narrows the gap of a compound of divalent Eu or closes it, and its volume can be 5% too small. It also binds trivalent Eu too weakly, by about 0.6 eV for each Eu atom beyond its usual error, in our test against measurement.", "r²SCAN can choose the wrong magnetic order in a metal."], "values": {"sites": {"Eu1": {"isomer_shift_mm_per_s": -7.5, "quadrupole_coupling_mm_per_s": 0.55, "Vzz_1e21_V_per_m2": 0.44, "asymmetry": 0.07, "Vzz_axis": "at 69° to its shortest bond (to Cu)"}, "Eu2": {"isomer_shift_mm_per_s": -5.5, "quadrupole_coupling_mm_per_s": 5.15, "Vzz_1e21_V_per_m2": 4.09, "asymmetry": 0.03, "Vzz_axis": "along c"}}, "mean_isomer_shift_mm_per_s": -6.5}, "structure": {"cell": {"a": 5.042, "c": 30.181}, "sites": [["Eu", "3a", 0, 0, 0], ["Eu", "3b", 0, 0, 0.5], ["Cu", "6c", 0, 0, 0.1659], ["Cu", "6c", 0, 0, 0.3012], ["Cu", "18h", 0.1664, 0.8336, 0.901], ["In", "6c", 0, 0, 0.3892]], "relaxed_in": "r²SCAN", "starting_structure": "a measured one from the Crystallography Open Database"}, "ground_state": {"method": "r²SCAN", "program": "dft", "energy_above_hull_meV_per_atom": 6, "magnetic_order": "antiferromagnetic"}, "notes_on_the_results": {"notes": ["At Eu1, a coarser mesh of k-points changes the quadrupole coupling by 0.12 mm/s.", "No hyperfine field is given, since in our tests at Eu and Gd its contact part was 3 to 8 times the whole measured field."]}, "run_times": {"this_property": ["r²SCAN single point with electric field gradients (56 atoms, 120 k-points, spin-polarised): 12 min on 32 vCPUs (AMD EPYC).", "r²SCAN single point with electric field gradients (56 atoms, 70 k-points, spin-polarised): 14 min on 16 vCPUs (AMD EPYC).", "Together these used 10 vCPU-hours."]}}